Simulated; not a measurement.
{"formula": "Bi3AsSe3", "space_group": "P2_1/m", "property": "surface energy and band edges", "of": {"face": "(1 0 0)", "termination": "Se, with Bi at 0.23 Å beneath it as cut"}, "method": {"name": "r²SCAN+rVV10 on a slab, with HSE06 for the band edges that are marked so", "program": "dft", "known_error": "In our tests on ten faces, ionisation energies were on average 0.4 eV off in HSE06 and 0.8 in r²SCAN, and up to 1.1 and 1.7 too low (MgO), and seven faces' affinities 0.3 and 0.4 eV off on average, and up to 0.9 and 1.2; the surface energy is untested."}, "notes": ["The cut breaks 8.1 Bi–Se (3.12 Å) bonds per nm², for the two new faces together.", "The slab is bare and stoichiometric. A learned potential (PET-OMat) chose its cut and starting positions, from which r²SCAN+rVV10 relaxed it, with its middle held. A reconstruction may have been missed.", "The remaining notes are on the crystal's structure and ground state.", "Without spin–orbit coupling, the gap in r²SCAN+rVV10 of a compound of Pb, Bi or Po can be far wider than the real one, as it is in PbTe and Bi₂Te₃.", "With spin–orbit coupling a gap in r²SCAN+rVV10 is usually too narrow, so it needn't be nearer the real one than the gap without."], "caution": "Some of these results are doubtful; see the notes after them.", "structure": {"cell": {"a": 8.431, "b": 4.177, "c": 11.841, "beta": 93.71}, "sites": [["Bi", "2e", 0.1283, 0.25, 0.3645], ["Bi", "2e", 0.1584, 0.25, 0.881], ["Bi", "2e", 0.6295, 0.25, 0.3508], ["As", "2e", 0.1361, 0.25, 0.6317], ["Se", "2e", 0.0947, 0.25, 0.1315], ["Se", "2e", 0.6019, 0.25, 0.1188], ["Se", "2e", 0.6404, 0.25, 0.6198]], "relaxed_in": "r²SCAN+rVV10", "starting_structure": "a calculated one from the Alexandria database", "slab": {"atoms": 42, "thickness_A": 25.2, "surface_cell": {"a": 4.18, "b": 11.84, "gamma": 90.0}}}, "values": {"surface_energy_J_per_m2": 0.27, "ionisation_energy_eV": 5.14, "electron_affinity_eV": 4.58, "ionisation_energy_hse06_eV": 5.23, "electron_affinity_hse06_eV": 4.55, "gap_at_face_eV": 0.57, "tensile_surface_stress_averaged_over_directions_N_per_m": 0.4, "outer_atoms_move_out_from_slab_middle_A": {"Se": 0.09}}, "ground_state": {"method": "r²SCAN+rVV10", "program": "dft", "energy_above_hull_meV_per_atom": 59, "magnetic_order": "none"}, "notes_on_the_results": {"notes": ["The final run, on a finer mesh than the relaxation's, leaves forces of up to 0.09 eV/Å, so the moves are rough.", "The values leave out spin–orbit coupling, which takes the crystal's gap from 0.57 to 0.00 eV, and can move both band edges. If it inverts the bands, the real face may have states that cross the gap."]}, "run_times": {"this_property": ["The learned potential PET-OMat, first guess at the structure, which DFT may not use (14 atoms): 12 s on 4 vCPUs (AMD EPYC).", "The learned potential PET-OMat, screening and relaxations of candidate slabs, 3 runs (at most 128 atoms): from 49 s (1 face) to 6.0 min (15 faces) on 16 vCPUs, summing to 7.7 min.", "r²SCAN+rVV10 relaxation in a fixed cell, 2 runs (cell with vacuum): 27 s (14 atoms, 18 k-points, 6 steps) and 3.5 min (28 atoms, 12 k-points, 8 steps) on 4 vCPUs.", "r²SCAN+rVV10 single point, 4 runs: from 13 s (14 atoms, 84 k-points) to 45 s (14 atoms, 28 k-points, cell with vacuum) on 4 vCPUs, summing to 2.1 min.", "r²SCAN+rVV10 relaxation in a fixed cell, 8 runs (cell with vacuum): from 25 s (14 atoms, 18 k-points, 12 steps) to 2.1 min (42 atoms, 12 k-points, 7 steps) on 16 vCPUs (Intel Xeon), summing to 8.6 min.", "r²SCAN+rVV10 single point, 11 runs: from 9 s (14 atoms, 70 k-points) to 87 s (42 atoms, 14 k-points, cell with vacuum) on 16 vCPUs (Intel Xeon), summing to 5.2 min.", "r²SCAN+rVV10 single point, 3 runs (14 atoms, cell with vacuum): from 11 s (8 k-points) to 28 s (28 k-points) on 4 vCPUs (Intel Xeon), summing to 59 s.", "r²SCAN+rVV10 single point with band energies, 5 runs (cell with vacuum): from 37 s (28 atoms, 28 k-points, bands at 26 k-points) to 1.7 min (42 atoms, 14 k-points, bands at 21 k-points) on 16 vCPUs (Intel Xeon), summing to 5.8 min.", "r²SCAN+rVV10 single point with band energies, 2 runs (14 atoms, 48 k-points, bands at 1 k-point): 21 s each on 4 vCPUs (Intel Xeon).", "HSE06 single point with band energies (14 atoms, 48 k-points, bands at 8 k-points): 51 s on 32 vCPUs (AMD EPYC).", "HSE06 single point, 5 runs (8 k-points, cell with vacuum): from 29 s (14 atoms) to 4.3 min (28 atoms) on 16 vCPUs (Intel Xeon), summing to 12 min.", "Together these used 11 vCPU-hours.", "These runs were for 5 cuts of its faces together."]}}